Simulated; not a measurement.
{"formula": "TiIrCuZn", "space_group": "I-4m2", "property": "optical response and colour of a metal", "method": {"name": "r²SCAN", "program": "dft", "known_error": "In our tests on 21 metals, its reflectance near 633 nm missed the measured one by 4 percentage points in the median, but by 19 to 28 in copper, TiN and AuAl₂, and in an earlier test by 38 in VN."}, "notes": ["The spectrum is that of independent particles, without local fields or spin–orbit coupling. The free electrons' damping isn't calculated, but taken as 0.1 eV. The transitions between bands are smeared by 0.1 eV, and their lifetimes, which would smooth peaks and dips, are left out.", "A reflectance is a flat surface's at normal incidence, and the colour is that of its mirror reflection in daylight. They and ε are means over polarisations. The film is free-standing and has that mean ε, and the sunlight is AM1.5G. The sphere is far smaller than the wavelength, and a value for a range is a mean over photon energy. The dip is the lowest clear local minimum from 390 to 750 nm, and its place is only rough.", "r²SCAN puts the filled d bands of Cu too high, so any transitions from them begin too low, in a true metal by some tenths of an eV.", "The lowest plasmon is taken as the first energy at which ε₁ rises through zero with an ε₂ under 2, or under 5 if that zero is sharp. The strongest peak of energy loss can lie far higher. Over 8 eV ε₁ often grazes zero, so the plasmon can be many eV wide, and another zero could have counted. Its energy hasn't been tested against measurement."], "structure": {"cell": {"a": 3.878, "c": 7.268}, "sites": [["Ti", "2a", 0, 0, 0], ["Ir", "2c", 0, 0.5, 0.25], ["Cu", "2d", 0, 0.5, 0.75], ["Zn", "2b", 0, 0, 0.5]], "relaxed_in": "r²SCAN", "starting_structure": "a calculated one from the Alexandria database"}, "values": {"unscreened_plasma_energy_of_free_electrons_eV": 2.85, "least_unscreened_plasma_energy_over_polarisations_eV": 2.72, "polarisation_of_plasmon_and_onset": "none, as they are those of the mean ε", "lowest_plasmon_eV": 14.71, "interband_onset_eV": null, "reflectance_percent": {"450 nm": 51, "550 nm": 58, "633 nm": 56, "650 nm": 57}, "permittivity_at_633_nm": {"ε1": 4.7, "ε2": 27}, "dip_in_reflectance": {"wavelength_nm": 460, "reflectance_percent": 51}, "interband_ε2": {"0.5 eV": 46, "0.75 eV": 41, "1 eV": 32, "1.25 eV": 33, "1.5 eV": 35, "2 eV": 27, "3 eV": 19, "5 eV": 9.3}, "colour_CIELAB": {"L*": 80, "a*": -1, "b*": 5, "C*": 5}, "sunlight_absorbed_by_an_opaque_piece_percent": 43, "daylight_through_a_10_nm_film_percent": 18, "width_of_hyperbolic_range_eV": 0.0, "absorption_of_a_small_sphere_in_water_um2_per_um3": {"400 to 700 nm": 11, "700 to 1350 nm": 3.5}, "mean_interband_ε2_from_800_to_2500_nm": 37}, "ground_state": {"method": "r²SCAN", "program": "dft", "energy_above_hull_meV_per_atom": 71, "magnetic_order": "none"}, "notes_on_the_results": {"notes": ["The free electrons' plasma energy is 2.85 eV (2.9 across c and 2.7 along c). The mean ε₁ first rises through zero at 0.36 eV, but with an ε₂ of 55 that is too damped to count as a plasmon. The lowest zero that is sharp, or has little loss, is the plasmon at 14.71 eV.", "Up to 8 eV, the mean ε₂ of the transitions between bands has a local peak of 47 at 0.6 eV. It is already over 1 at 0.3 eV, the lowest energy that is looked at, so no onset is given. A clear window, in which it stays under 1 just above the plasmon, is looked for only where the plasmon lies under 5 eV.", "The absorption of a small sphere of it in water has no strong, clear peak between 0.5 and 5 eV, but rises to 57 μm² per μm³ by 5 eV. The sphere's plasmon needs ε₁ near −3.5 and a small ε₂.", "From 2.18 eV to 2.67 eV, ε₁ is negative for one polarisation and positive for another, and that is the widest of several such stretches. But to count as hyperbolic it has to be larger in size than ε₂ in both, and no such range is 0.05 eV wide. Within that stretch it comes nearest at 2.36 eV, where ε is −3.6 + 22i across c and 4.4 + 19i along c."]}, "run_times": {"this_property": ["r²SCAN single point with independent-particle optics (4 atoms, 1,024 k-points, 59 bands, k·p interpolation between the k-points): 54 s on 4 vCPUs (Intel Xeon)."]}}